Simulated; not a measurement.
{"formula": "Co3Al3Si4", "space_group": "Im-3m", "property": "vacancy", "of": {"defect": "Co vacancy", "charge": 0}, "method": {"name": "r²SCAN supercell, relaxed in a fixed cell", "program": "dft", "known_error": "In 25 pure metals the vacancy's energy was 0.3 eV from the measured one on average and up to 1.1 eV off; no alloy or metallic compound was checked, and of magnetic compounds only two oxides, whose O vacancies were 0.3 and 0.9 eV too high."}, "notes": ["It is in a supercell of 80 atoms that repeats every 11.4 Å.", "In the compound the chemical potential of Co is at most its element's, and wherever it is lower, the vacancy costs less by as much.", "The remaining notes are on the crystal's structure and ground state.", "r²SCAN puts the magnetic metals Cr, Fe and Co too low in energy beside many of their compounds, so one that has been made can seem unstable, most of all where that element is among its competing phases."], "structure": {"cell": {"a": 8.037}, "sites": [["Co", "12e", 0.3349, 0, 0], ["Al", "12d", 0.25, 0, 0.5], ["Si", "16f", 0.1608, 0.1608, 0.1608]], "relaxed_in": "r²SCAN", "starting_structure": "a calculated one from the Materials Project"}, "values": {"formation_energy_with_its_atom_put_in_its_element_eV": 2.46, "the_same_with_no_atom_moved_eV": 2.63, "element_as": "ferromagnetic fcc Co (space group Fm-3m, lower in r²SCAN than its usual form)", "change_of_net_moment_muB": 0.0}, "ground_state": {"method": "r²SCAN", "program": "dft", "energy_above_hull_meV_per_atom": 41, "magnetic_order": "none"}, "notes_on_the_results": {"notes": ["Relaxing moves the nearest atoms: 4 Si by 0.08 Å outwards; 4 Al by 0.05 Å inwards; 1 Co by 0.05 Å inwards.", "A learned potential (PET-OMat) gave DFT its first guess, and found no other low minimum by pushing the atoms around this vacancy."]}, "run_times": {"this_property": ["The learned potential PET-OMat, relaxations of a supercell with a vacancy (79 atoms, 1 defect position): 30 s on 16 vCPUs (Intel Xeon).", "r²SCAN relaxation in a fixed cell, 2 runs (16 k-points): 30 s (80 atoms, 4 steps) and 38 s (79 atoms, 5 steps) on 16 vCPUs (Intel Xeon).", "r²SCAN single point, 3 runs (79 atoms): from 41 s (16 k-points, spin-polarised) to 1.9 min (5×5×5 k-mesh) on 16 vCPUs (Intel Xeon), summing to 3.7 min.", "r²SCAN single point, 3 runs: from 8 s (20 atoms, 4×4×4 k-mesh) to 78 s (79 atoms, 16 k-points) on 4 vCPUs (Intel Xeon), summing to 1.8 min.", "Together these used 93 vCPU-minutes.", "Its runs, timed or not, include those on the perfect crystal, but not any shared ones behind its element's energy."]}}